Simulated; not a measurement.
{"formula": "K2PbRh2O6", "space_group": "C2/m", "property": "electric field gradients and quadrupole couplings", "method": {"name": "r²SCAN", "program": "dft", "known_error": "In our tests on 74 crystals, 83 quadrupole couplings of various elements lay typically 10% from the measured ones, and within 25% four times in five, though small ones can be far off."}, "notes": ["The gradients are for atoms at rest. Vzz is the tensor's principal value of largest size. A coupling is the size of eQVzz/h, for the isotope's tabulated quadrupole moment Q (Stone, IAEA, INDC(NDS)-0833, 2021). A site's number counts its element's sites in the structure's order.", "Spin–orbit coupling is left out, which can move the gradients at and beside Pb. In our tests it moved some heavy elements' by next to nothing, and Bi's in Bi₂Se₃ by over half.", "We haven't compared a gradient at Pb with measurement, so the known error doesn't cover it.", "The remaining notes are on the crystal's structure and ground state.", "In our tests on compounds of Rh, Ir, Pd, Pt or Au with oxygen or a halogen, the gap in r²SCAN was typically 30 to 50% narrower than HSE06's, which may itself be too wide."], "values": {"sites": {"K": {"Vzz_1e21_V_per_m2": -4.19, "asymmetry": 0.16, "Vzz_axis": "at 36° to its shortest bond (to O)", "isotope": "39K", "quadrupole_coupling_size_MHz": 6.11, "highest_NQR_line_MHz": 3.07}, "Pb": {"Vzz_1e21_V_per_m2": 25.1, "asymmetry": 0.04}, "Rh": {"Vzz_1e21_V_per_m2": -2.38, "asymmetry": 0.02}, "O1": {"Vzz_1e21_V_per_m2": -4.59, "asymmetry": 0.43, "isotope": "17O", "quadrupole_coupling_size_MHz": 2.84, "highest_NQR_line_MHz": 0.824}, "O2": {"Vzz_1e21_V_per_m2": -5.01, "asymmetry": 0.53, "isotope": "17O", "quadrupole_coupling_size_MHz": 3.1, "highest_NQR_line_MHz": 0.888}}}, "structure": {"cell": {"a": 5.504, "b": 9.68, "c": 6.372, "beta": 107.77}, "sites": [["K", "4g", 0, 0.1678, 0], ["Pb", "2c", 0, 0, 0.5], ["Rh", "4h", 0, 0.3337, 0.5], ["O", "4i", 0.2964, 0, 0.3275], ["O", "8j", 0.235, 0.1791, 0.67]], "relaxed_in": "r²SCAN", "starting_structure": "a guess, made by putting other elements into another crystal's structure, and relaxing or resizing it with learned potentials"}, "ground_state": {"method": "r²SCAN", "program": "dft", "energy_above_hull_meV_per_atom": 0, "magnetic_order": "none"}, "run_times": {"this_property": ["r²SCAN single point with electric field gradients (11 atoms, 240 k-points): 26 s on 4 vCPUs (Intel Xeon)."]}}